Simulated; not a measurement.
{"formula": "YSbO4", "space_group": "P2_1/c", "property": "orbital make-up of the electronic states", "method": {"name": "r²SCAN, with Löwdin's projections of the states", "program": "our DFT code", "known_error": "In our tests on 61 crystals, our DFT code and VASP agreed within 0.05 eV on a centre and 1 point on a share nine times in ten, but another choice of orbitals often changes a share by 10 to 60% of itself, and typically moves a centre by 0.1 eV, or by 0.3 for an early metal's d and 0.7 for a metal's p."}, "notes": ["Our DFT code projects the states on free atoms' orbitals, made orthogonal by Löwdin's method, and our own script averages over energy, so counts and shares are approximate.", "A shell's centre is the mean energy of the middle 80% of its filled states, over all its element's atoms, and its marks are the means around their 10% and 90% points. Its count includes its share of the bonds, so a formally empty shell has one too.", "What a shell has below the lowest energy that is counted, as in the 2s bands of N, O and F, is left out, so its count can be short.", "Energies are from the valence-band top, and states are counted down to −12 eV, or −17 for Sb 5s. A shell may have gaps between its marks, so its centre is a mean and needn't be a level. Weight in a distant band can pull a mark far out, and the centre too.", "The shares of the highest filled and the lowest empty state are means over any states that are degenerate with them. Those within 0.3 eV can differ, since a flatter band nearby can outweigh that state.", "The rest of the states lies in shells that aren't named, such as most elements' outer s, or in no orbital, as between the atoms. Most metals' empty p shells aren't projected on, so their neighbours' counts and shares take in part of that weight.", "The d shell of Y is wide enough to take in part of the neighbours' states, so its weight in the filled states can be too high.", "These states are calculated without spin–orbit coupling, which would split Sb 5p.", "The remaining notes are on the crystal's structure and ground state.", "The gap in r²SCAN is typically 20 to 30% too narrow, by our tests."], "values": {"filled_shells": {"Y 4d": {"electrons_per_atom": 1.1, "centre_eV": -2.26, "lower_mark_eV": -4.5, "upper_mark_eV": -0.8}, "Sb 5s": {"electrons_per_atom": 0.7, "centre_eV": -7.76, "lower_mark_eV": -9.3, "upper_mark_eV": -4.7}, "Sb 5p": {"electrons_per_atom": 1.1, "centre_eV": -4.36, "lower_mark_eV": -6.4, "upper_mark_eV": -2.5}, "O 2p": {"electrons_per_atom": 5.0, "centre_eV": -1.95, "lower_mark_eV": -5.1, "upper_mark_eV": -0.4}}, "shares_within_0.3_eV_of_the_valence_band_top_percent": {"O 2p": 96, "Y 4d": 2, "the rest": 2}, "shares_within_0.3_eV_of_the_conduction_band_bottom_percent": {"Sb 5s": 34, "O 2p": 32, "Sb 5p": 3, "Y 4d": 1, "the rest": 29}, "shares_of_the_highest_filled_state_percent": {"O 2p": 97, "Y 4d": 1, "the rest": 2}, "shares_of_the_lowest_empty_state_percent": {"Sb 5s": 32, "O 2p": 29, "Sb 5p": 3, "the rest": 36}}, "structure": {"cell": {"a": 7.585, "b": 5.345, "c": 7.482, "beta": 98.85}, "sites": [["Y", "4e", 0.1457, 0.2253, 0.3903], ["Sb", "4e", 0.3368, 0.7313, 0.1935], ["O", "4e", 0.1144, 0.5237, 0.1745], ["O", "4e", 0.1776, 0.0095, 0.1203], ["O", "4e", 0.3304, 0.6213, 0.9395], ["O", "4e", 0.4338, 0.0929, 0.8068]], "relaxed_in": "r²SCAN", "starting_structure": "a calculated one from the Alexandria database"}, "ground_state": {"method": "r²SCAN", "program": "our DFT code", "energy_above_hull_meV_per_atom": 0, "magnetic_order": "none"}, "run_times": {"this_property": ["Our DFT code, r²SCAN single point with density of states (24 atoms, 80 k-points, 704-point k-mesh for the density of states): 45 s on 16 vCPUs (AMD EPYC)."]}}